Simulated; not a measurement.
{"formula": "LaRhPtIn", "space_group": "P-3m1", "property": "optical response and colour of a metal", "method": {"name": "r²SCAN", "program": "dft", "known_error": "In our tests on 21 metals, its reflectance near 633 nm missed the measured one by 4 percentage points in the median, but by 19 to 28 in copper, TiN and AuAl₂, and in an earlier test by 38 in VN."}, "notes": ["The spectrum is that of independent particles, without local fields or spin–orbit coupling. The free electrons' damping isn't calculated, but taken as 0.1 eV. The transitions between bands are smeared by 0.1 eV, and their lifetimes, which would smooth peaks and dips, are left out.", "A reflectance is a flat surface's at normal incidence, and the colour is that of its mirror reflection in daylight. They and ε are means over polarisations. The film is free-standing and has that mean ε, and the sunlight is AM1.5G. The sphere is far smaller than the wavelength, and a value for a range is a mean over photon energy.", "r²SCAN misplaces the f levels of La, so the transitions from or to them are unreliable.", "The lowest plasmon is taken as the first energy at which ε₁ rises through zero with an ε₂ under 2, or under 5 if that zero is sharp. The strongest peak of energy loss can lie far higher. Over 8 eV ε₁ often grazes zero, so the plasmon can be many eV wide, and another zero could have counted. Its energy hasn't been tested against measurement."], "values": {"unscreened_plasma_energy_of_free_electrons_eV": 3.95, "least_unscreened_plasma_energy_over_polarisations_eV": 3.16, "polarisation_of_plasmon_and_onset": "across c", "lowest_plasmon_eV": 11.34, "interband_onset_eV": null, "reflectance_percent": {"450 nm": 51, "550 nm": 50, "633 nm": 53, "650 nm": 53}, "permittivity_at_633_nm": {"ε1": -1.4, "ε2": 16}, "interband_ε2": {"0.5 eV": 73, "0.75 eV": 59, "1 eV": 39, "1.25 eV": 27, "1.5 eV": 19, "2 eV": 15, "3 eV": 10, "5 eV": 8.2}, "plasmonic_quality_−ε1/ε2_at_633_nm": 0.09, "colour_CIELAB": {"L*": 77, "a*": 0, "b*": 0, "C*": 0}, "sunlight_absorbed_by_an_opaque_piece_percent": 40, "daylight_through_a_10_nm_film_percent": 28, "width_of_hyperbolic_range_eV": 0.0, "absorption_of_a_small_sphere_in_water_um2_per_um3": {"400 to 700 nm": 19, "700 to 1350 nm": 5.8}, "mean_interband_ε2_from_800_to_2500_nm": 41}, "structure": {"cell": {"a": 4.594, "c": 9.402}, "sites": [["La", "2d", "1/3", "2/3", 0.2426], ["Rh", "2d", "1/3", "2/3", 0.9245], ["Pt", "2d", "1/3", "2/3", 0.5814], ["In", "1a", 0, 0, 0], ["In", "1b", 0, 0, 0.5]], "relaxed_in": "r²SCAN", "starting_structure": "a calculated one from the Open Quantum Materials Database"}, "ground_state": {"method": "r²SCAN", "program": "dft", "energy_above_hull_meV_per_atom": 68, "magnetic_order": "none"}, "notes_on_the_results": {"notes": ["The free electrons' plasma energy is 3.95 eV (4.3 across c and 3.2 along c). The plasmon is given for light polarised across c, where the crystal conducts best. That polarisation's ε₁ first rises through zero at 3.56 eV, but with an ε₂ of 8.5 that is too damped to count as a plasmon. The lowest zero that is sharp, or has little loss, is the plasmon at 11.34 eV.", "For light polarised across c, the ε₂ of the transitions between bands is already over 1 at 0.3 eV, the lowest energy that is looked at, so no onset is given. A clear window, in which it stays under 1 just above the plasmon, is looked for only where the plasmon lies under 5 eV.", "At 633 nm, by axis, ε is −3.8 + 14i across c and 3.4 + 19i along c. Depending on the polarisation, it reflects 54% across c and 50% along c, a contrast of 4 points.", "The absorption of a small sphere of it in water has no strong, clear peak between 0.5 and 5 eV, but rises to 60 μm² per μm³ by 5 eV. The sphere's plasmon needs ε₁ near −3.5 and a small ε₂.", "From 4.00 eV to 4.83 eV, ε₁ is negative for one polarisation and positive for another, and that is the widest of several such stretches. But to count as hyperbolic it has to be larger in size than ε₂ in both, and no such range is 0.05 eV wide. Within that stretch it comes nearest at 4.40 eV, where ε is −1.4 + 8.4i across c and 2.4 + 9.6i along c."]}, "run_times": {"this_property": ["r²SCAN single point with independent-particle optics (8 atoms, 450 k-points, 155 bands, k·p interpolation between the k-points): 2.3 min on 4 vCPUs (Intel Xeon)."]}}